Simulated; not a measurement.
{"formula": "Li2AgSiF8", "space_group": "Cmmm", "property": "band gap", "method": {"name": "HSE06, without phonons or spin–orbit coupling", "program": "dft", "known_error": "We have no test on such magnets, and in our tests on 44 magnetic insulators of 3d metals HSE06 missed the measured gap by 0.7 eV on average."}, "notes": ["Whether the gap is direct is judged in the zone of the magnetic cell, which is twice as large as the crystal's primitive cell and folds its bands.", "The remaining notes are on the crystal's structure and ground state.", "r²SCAN can choose the wrong magnetic order, or give one to a crystal that really has none."], "structure": {"cell": {"a": 6.318, "b": 6.413, "c": 6.454}, "sites": [["Li", "4k", 0, 0, 0.2502], ["Ag", "2b", 0.5, 0, 0], ["Si", "2c", 0.5, 0, 0.5], ["F", "4i", 0, 0.1864, 0], ["F", "4j", 0, 0.2381, 0.5], ["F", "8o", 0.3104, 0, 0.3117]], "relaxed_in": "r²SCAN", "starting_structure": "a calculated one from the Alexandria database"}, "values": {"band_gap_eV": 3.05, "gap_type": "indirect", "least_direct_gap_eV": 3.08, "sizes_of_the_largest_moments_within_atomic_spheres_μB": {"Ag": 0.59, "F": 0.11}}, "ground_state": {"method": "r²SCAN", "program": "dft", "energy_above_hull_meV_per_atom": 48, "band_gap_eV": 1.3, "magnetic_order": "antiferromagnetic"}, "run_times": {"this_property": ["HSE06 single point with band energies (24 atoms, 30 k-points, bands at 8 k-points, spin-polarised): 72 s on 16 vCPUs (Intel Xeon)."]}}